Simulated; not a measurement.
{"formula": "Y2Fe3Si", "space_group": "P6_3/mmc", "property": "relaxed structure and formation energy", "method": {"name": "r²SCAN", "program": "dft", "known_error": "On magnetic metals in our tests, it missed measured formation enthalpies by 0.08 eV per atom and volumes by 2% on average. Its competing phases and elements may have used any of our builds. Put on one zero, their energies agreed within 0.13 meV per atom in nine of ten, but about one magnetic run in fifty ended in another state."}, "notes": ["A learned potential took the relaxation's first steps, and DFT finished it. No distortion of lower symmetry was looked for, except any that an order of spins or orbitals brings, so the crystal may be unstable against one.", "The hull is built from a list of measured and predicted phases of these elements, in the same method. Most of those were relaxed by a learned potential and then loosely by DFT, which in a few left the potential's cell as it was.", "In our tests the cohesive energies of 22 transition metals missed by 0.4 eV per atom on average, and a compound carries its elements' errors in proportion.", "The formation energy is relative to hcp Y (ferromagnetic in r²SCAN, unlike the real metal; the moments lower that metal by about 40 meV per Y atom), ferromagnetic bcc Fe and diamond Si.", "Our list of phases has no other structure of this formula, so none was compared.", "r²SCAN puts the magnetic metals Cr, Fe and Co too low in energy beside many of their compounds, so one that has been made can seem unstable, most of all where that element is among its competing phases. In our tests, the formation energies of CoSb, Co₂P, Zr₂Co, HfCo₂, FeGe, FeSi and Cr₃Si lay about 0.1 to 0.2 eV per atom above measured ones, but those of Pt's alloys with Cr or Fe (CrPt₃, FePt, FePt₃ and Fe₃Pt) lay about as far below.", "r²SCAN can give a metal moments that are too large, or that the real one lacks, and can choose the wrong order."], "caution": "Some of these results are doubtful; see the notes after them.", "structure": {"cell": {"a": 5.208, "c": 8.479}, "sites": [["Y", "4f", "1/3", "2/3", 0.0615], ["Fe", "6h", 0.8308, 0.6616, 0.25], ["Si", "2a", 0, 0, 0]], "relaxed_in": "r²SCAN", "before_relaxation": {"source": "a calculated one from the Alexandria database", "space_group": "P6_3/mmc", "cell": {"a": 5.172, "c": 8.33}, "sites": [["Y", "4f", "1/3", "2/3", 0.0631], ["Fe", "6h", 0.8319, 0.6638, 0.25], ["Si", "2a", 0, 0, 0]]}}, "values": {"formation_energy_eV_per_atom": -0.265, "energy_above_hull_meV_per_atom": 88, "cohesive_energy_eV_per_atom": 4.75, "band_gap_eV": 0.0, "states_at_fermi_level_per_eV_per_atom": 0.12, "unenhanced_sommerfeld_coefficient_mJ_per_K2_per_mol_of_atoms": 0.29, "density_g_per_cm3": 6.23, "volume_Å3_per_atom": 16.6, "magnetic_order": "antiferromagnetic", "kind_of_order_is_decided_in_this_method": true, "net_moment_μB_per_formula_unit": 0.0, "dimensions_of_bonding": 3, "is_polar": false, "nearest_neighbours_Å": {"Fe–Fe": 2.56, "Fe–Si": 2.61, "Y–Fe": 3.03}, "neighbours": {"Y": "9 Fe (3 at 3.03 and 6 at 3.06 Å), 3 Si at 3.05 Å and 4 Y (3 at 3.18 and 1 at 3.20 Å)", "Fe": "4 Fe (2 at 2.56 and 2 at 2.64 Å), 2 Si at 2.61 Å and 6 Y (2 at 3.03 and 4 at 3.06 Å) [icosahedron]", "Si": "6 Fe at 2.61 Å and 6 Y at 3.05 Å [icosahedron]"}, "lowest_mixture_of_other_formulas": [{"formula": "Y5Si3", "space_group": "P6_3/mcm", "share_of_atoms": 0.444, "formation_energy_eV_per_atom": -0.784, "structure_is_from": "the Materials Project"}, {"formula": "Fe", "share_of_atoms": 0.287}, {"formula": "Y6Fe23", "space_group": "Fm-3m", "share_of_atoms": 0.269, "formation_energy_eV_per_atom": -0.017, "structure_is_from": "the Materials Project"}], "energy_above_that_mixture_meV_per_atom": 88}, "notes_on_the_results": {"notes": ["The states at the Fermi level are averaged over about 0.1 eV. Its bands overlap so little that this average may be what gives it most of them, so they and the Sommerfeld coefficient are only rough.", "The relaxed crystal is itself among the listed phases, one built by analogy with a form of Sc₂Fe₃Si.", "It has no gap, as the valence and conduction bands overlap, by at least 0.11 eV."]}, "run_times": {"relaxation_and_ground_state": ["The learned potential PET-OMat, first guess at the structure, which DFT may not use (12 atoms): 11 s on 4 vCPUs (AMD EPYC).", "r²SCAN single point, 2 runs (12 atoms, spin-polarised): 35 s (75 k-points) and 61 s (320 k-points, light settings) on 4 vCPUs (Intel Xeon).", "r²SCAN relaxation, 3 runs (12 atoms, 245 k-points, spin-polarised): from 8 s (7 steps) to 24 s (6 steps) on 16 vCPUs (AMD EPYC), summing to 44 s.", "r²SCAN single point, 4 runs (12 atoms, light settings): from 13 s (320 k-points) to 49 s (320 k-points, spin-polarised) on 4 vCPUs (Intel Xeon), summing to 1.9 min.", "r²SCAN single point, 13 runs (spin-polarised): from 9 s (24 atoms, 192 k-points, light settings) to 44 s (12 atoms, 320 k-points, light settings) on 16 vCPUs, summing to 4.2 min.", "r²SCAN single point with band energies, 3 runs (12 atoms, 600 k-points, spin-polarised): from 22 s (bands at 125 k-points) to 39 s (bands at 319 k-points) on 16 vCPUs, summing to 92 s.", "Together these used 2.0 vCPU-hours."]}}